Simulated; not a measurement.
{"formula": "La10Ge3Te3", "space_group": "P-62m", "property": "orbital make-up of the electronic states", "method": {"name": "r²SCAN, with Löwdin's projections of the states", "program": "our DFT code", "known_error": "In our tests on 61 crystals, our DFT code and VASP agreed within 0.05 eV on a centre and 1 point on a share nine times in ten, but another choice of orbitals often changes a share by 10 to 60% of itself, and typically moves a centre by 0.1 eV, or by 0.3 for an early metal's d and 0.7 for a metal's p."}, "notes": ["Our DFT code projects the states on free atoms' orbitals, made orthogonal by Löwdin's method, and our own script averages over energy, so counts and shares are approximate.", "A shell's centre is the mean energy of the middle 80% of its filled states, over all its element's atoms, and its marks are the means around their 10% and 90% points. Its count includes its share of the bonds, so a formally empty shell has one too.", "Energies are from the Fermi level, and states are counted down to −12 eV, or −17 for La 5d, Ge 4s, Ge 4p, Te 5s and Te 5p. A shell may have gaps between its marks, so its centre is a mean and needn't be a level. Weight in a distant band can pull a mark far out, and the centre too.", "Densities of states are of both spins, and are converged to about 5%, except beside narrow peaks and in dips. Those at the Fermi level are averaged over about 0.1 eV, so beside a steep edge they take in its tail.", "The rest of the states lies in shells that aren't named, such as most elements' outer s, or in no orbital, as between the atoms. Most metals' empty p shells aren't projected on, so their neighbours' counts and shares take in part of that weight.", "The d shell of La is wide enough to take in part of the neighbours' states, so its weight in the filled states and at the Fermi level can be too high.", "The f shell of La is empty in the free atom, so its count is mixed in from other states, and its weight in the filled states and at the Fermi level depends much on the projection.", "These states are calculated without spin–orbit coupling, which would split Te 5p."], "caution": "The crystal's structure or ground state is in some doubt; see the notes after the results.", "values": {"filled_shells": {"La 5d": {"electrons_per_atom": 2.2, "centre_eV": -1.62, "lower_mark_eV": -5.8, "upper_mark_eV": -0.2}, "La 4f": {"electrons_per_atom": 0.1, "centre_eV": -1.42, "lower_mark_eV": -4.2, "upper_mark_eV": -0.2}, "Ge 4s": {"electrons_per_atom": 1.4, "centre_eV": -7.78, "lower_mark_eV": -8.0, "upper_mark_eV": -7.1}, "Ge 4p": {"electrons_per_atom": 3.0, "centre_eV": -1.56, "lower_mark_eV": -2.5, "upper_mark_eV": -0.9}, "Te 5s": {"electrons_per_atom": 1.6, "centre_eV": -12.12, "lower_mark_eV": -12.3, "upper_mark_eV": -11.8}, "Te 5p": {"electrons_per_atom": 4.2, "centre_eV": -4.04, "lower_mark_eV": -4.5, "upper_mark_eV": -3.0}}, "states_at_the_fermi_level_per_eV_per_atom": 0.69, "mean_states_per_eV_per_atom_in_ranges_from_the_fermi_level": {"−1.5 to 0 eV": 0.83, "−0.3 to 0 eV": 0.95, "0 to 0.3 eV": 0.8, "0 to 1.5 eV": 1.11}, "shares_at_the_fermi_level_percent": {"La 5d": 79, "La 4f": 8, "Ge 4p": 4, "Te 5p": 2, "the rest": 7}, "states_at_the_fermi_level_per_eV_per_atom_of_its_element": {"La 5d": 0.87, "La 4f": 0.082, "Ge 4s": 0.006, "Ge 4p": 0.14, "Te 5s": 0.007, "Te 5p": 0.057}}, "structure": {"cell": {"a": 9.386, "c": 6.586}, "sites": [["La", "3f", 0.254, 0, 0], ["La", "3g", 0.7456, 0, 0.5], ["La", "4h", "1/3", "2/3", 0.2419], ["Ge", "3f", 0.6215, 0, 0], ["Te", "3g", 0.3859, 0, 0.5]], "relaxed_in": "r²SCAN", "starting_structure": "a calculated one from the Alexandria database"}, "ground_state": {"method": "r²SCAN", "program": "our DFT code", "energy_above_hull_meV_per_atom": 79, "magnetic_order": "ferromagnetic"}, "notes_on_the_results": {"notes": ["Within 1.5 eV of the Fermi level the density of states, per eV and atom and averaged over about 0.1 eV, is highest (2.43) at the upper end of that range. Within 1.5 eV of the Fermi level it is lowest (0.35) at −0.85 eV.", "The remaining notes are on the crystal's structure and ground state.", "DFT often gives a metal weak moments that the real one lacks, so this one's may not be real."]}, "run_times": {"this_property": ["Our DFT code, r²SCAN single point with density of states (16 atoms, 150 k-points, 640-point k-mesh for the density of states, spin-polarised): 3.7 min on 16 vCPUs (AMD EPYC)."]}}